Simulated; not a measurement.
{"formula": "C7H6F2", "space_group": "P2_1/c", "property": "relaxed structure and formation energy", "method": {"name": "r²SCAN+rVV10", "program": "dft", "known_error": "On molecular and organic crystals with hydrogen in our tests, none with a Hubbard U, it put 14 formation energies 0.1 eV per atom below their measured enthalpies, and made volumes 5% too small, on average. Its competing phases and elements may have used any of our builds. Put on one zero, their energies agreed within 0.13 meV per atom in nine of ten, but about one magnetic run in fifty ended in another state."}, "notes": ["The hull is built from a list of measured and predicted phases of these elements, in the same method. Most of those were relaxed by a learned potential and then loosely by DFT, which in a few left the potential's cell as it was.", "The formation energy leaves out zero-point energy, which matters with so much hydrogen.", "The cohesive energy is relative to free atoms, and not to free molecules.", "An organic compound can lie far above the hull and still keep, since its bonds change only over high barriers.", "The groups are judged by their atoms' distances, and leave out bonds to metals.", "A label such as C1 counts that element's sites, in the structure's order.", "The formation energy is relative to graphite, H₂ molecules and F₂ molecules.", "Our list of phases has no other structure of this formula, so none was compared.", "In a crystal of molecules, the gap in r²SCAN+rVV10 was typically 35 to 45% narrower than by G₀W₀ in our tests."], "structure": {"cell": {"a": 5.809, "b": 7.63, "c": 13.051, "beta": 102.72}, "sites": [["C", "4e", -0.0131, 0.0876, 0.1374], ["C", "4e", -0.0003, 0.0433, 0.2422], ["C", "4e", 0.1767, 0.1693, 0.1085], ["C", "4e", 0.1993, 0.084, 0.3184], ["C", "4e", 0.379, 0.2085, 0.1844], ["C", "4e", 0.3888, 0.168, 0.2892], ["C", "4e", 0.4033, 0.7236, 0.1284], ["H", "4e", 0.1468, 0.023, 0.7356], ["H", "4e", 0.1717, 0.5583, 0.4211], ["H", "4e", 0.1683, 0.2038, 0.0273], ["H", "4e", 0.2086, 0.0509, 0.4], ["H", "4e", 0.2683, 0.7065, 0.6588], ["H", "4e", 0.4731, 0.7265, 0.8377], ["F", "4e", 0.2971, 0.5828, 0.0706], ["F", "4e", 0.4764, 0.669, 0.5567]], "relaxed_in": "r²SCAN+rVV10", "before_relaxation": {"source": "a measured one from the Crystallography Open Database", "space_group": "P2_1/c", "cell": {"a": 5.854, "b": 7.965, "c": 13.459, "beta": 105.17}, "sites": [["C", "4e", 0.0013, 0.08, 0.1432], ["C", "4e", 0.015, 0.0372, 0.242], ["C", "4e", 0.1817, 0.1645, 0.1193], ["C", "4e", 0.2089, 0.0794, 0.3185], ["C", "4e", 0.3782, 0.2063, 0.1958], ["C", "4e", 0.3906, 0.1648, 0.2956], ["C", "4e", 0.4012, 0.7178, 0.1231], ["H", "4e", 0.1101, 0.0219, 0.7423], ["H", "4e", 0.1338, 0.5512, 0.4092], ["H", "4e", 0.1716, 0.1941, 0.0507], ["H", "4e", 0.2177, 0.0498, 0.387], ["H", "4e", 0.28, 0.712, 0.646], ["H", "4e", 0.4955, 0.7366, 0.8203], ["F", "4e", 0.2885, 0.5849, 0.0707], ["F", "4e", 0.4699, 0.6862, 0.5538]]}}, "values": {"formation_energy_eV_per_atom": -0.34, "energy_above_hull_meV_per_atom": 193, "cohesive_energy_eV_per_atom": 4.99, "band_gap_eV": 4.54, "gap_is_direct": false, "least_direct_gap_eV": 4.56, "density_g_per_cm3": 1.51, "volume_Å3_per_atom": 9.4, "magnetic_order": "none", "covalent_groups_of_non_metals_per_formula_unit": {"C7H6F2": 1}, "dimensions_of_bonding": 0, "is_polar": false, "nearest_neighbours_Å": {"C–H": 1.08, "C–F": 1.38, "C–C": 1.39}, "neighbours": {"C1, C2, C3, C4 and C5": "1 H at 1.08 Å and 2 C at 1.39 to 1.40 Å (C–C–C 119 to 120°)", "C6": "3 C (1 at 1.39, 1 at 1.40 and 1 at 1.49 Å)", "C7": "1 H at 1.09 Å, 2 F at 1.38 Å and 1 C at 1.49 Å", "H1, H2, H3, H4, H5 and H6": "1 C at 1.08 to 1.09 Å", "F1 and F2": "1 C at 1.38 Å"}, "lowest_mixture_of_other_formulas": [{"formula": "C", "share_of_atoms": 0.4}, {"formula": "CH4", "space_group": "I-43m", "share_of_atoms": 0.333, "formation_energy_eV_per_atom": -0.258, "structure_is_from": "the Materials Project"}, {"formula": "HF", "space_group": "Cmc2_1", "share_of_atoms": 0.267, "formation_energy_eV_per_atom": -1.678, "structure_is_from": "our own calculations"}], "energy_above_that_mixture_meV_per_atom": 193}, "measured": ["Measured at 208 K: a = 5.854 Å, b = 7.965 Å, c = 13.459 Å and β = 105.17° (Merz et al., Crystal Growth & Design, 2014; COD 4510944). The relaxed volume is 6.8% smaller. In the measured cell, the relaxed fractional coordinates put every atom but H within 0.16 Å of its measured place, and every H within 0.32 Å. A measured place of H is often rough, above all where it was found with X-rays, which hardly see H and put it too near the atom that it is bonded to."], "notes_on_the_results": {"notes": ["DFT reaches this structure both by itself and after a learned potential has taken the relaxation's first steps. No distortion of lower symmetry was looked for, except any that an order of spins or orbitals brings, so the crystal may be unstable against one.", "Its volume ends 7% smaller than in the measured structure from which it began. The calculation leaves out thermal and zero-point expansion.", "The strongest bonds, judged by their lengths, form separate C₇H₆F₂ groups, and the shortest contact between those is H–F at 2.37 Å. Between atoms other than H it is F–F at 3.02 Å.", "No moments survive from a start with parallel spins.", "The band gap is indirect, from a point near k = (0.38, 0, 0) to Γ. The least direct gap lies at Γ. Here k is in the reciprocal axes of the conventional cell."]}, "run_times": {"relaxation_and_ground_state": ["The learned potential PET-MAD, first guess at the structure, which DFT may not use (60 atoms): 28 s on 4 vCPUs (AMD EPYC).", "r²SCAN+rVV10 single point, 2 runs (60 atoms, 16 k-points, spin-polarised): 12 to 13 s each on 16 vCPUs (AMD EPYC).", "r²SCAN+rVV10 relaxation, 4 runs (60 atoms): from 12 s (12 k-points, 6 steps) to 24 s (16 k-points, 13 steps) on 16 vCPUs (AMD EPYC), summing to 67 s.", "r²SCAN+rVV10 single point with band energies, 3 runs (60 atoms, 24 k-points): from 9 s (bands at 10 k-points) to 20 s (bands at 57 k-points) on 16 vCPUs, summing to 41 s.", "Together these used 37 vCPU-minutes."]}}